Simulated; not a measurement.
{"title": "HF adding across the Si–N back bond (to *NH) of (*N)₂(*NH)SiH, on β-Si₃N₄(0001) with 6.0 NH₂ and 6.0 NH per nm²", "sort": "addition across a back bond", "process": "chemical etching, by neutral molecules or atoms in a vacuum, with no ions, light or solvent", "equation": "(*N)₂(*NH)SiH + HF(g) → (*N)₂SiHF···*NH₂", "notation": "A star marks an atom that is bound to the rest of the solid, a dot a dangling bond, and (g) one molecule or atom in the gas.", "surface": "β-Si₃N₄(0001) with 6.0 NH₂ and 6.0 NH per nm². On the reacting Si atom, H took the place of NH₂.", "molecules": ["HF, hydrogen fluoride"], "series": [{"series": "A molecule breaks one of a surface atom's bonds (the proton's relay: none; the surface: β-Si₃N₄(0001) with 6.0 NH₂ and 6.0 NH per nm²; the site: 1; the bond: to *NH (a back bond); the atom's end groups: H; the atom's bonds to the solid: 3)", "what_changes": "the etchant", "here": "HF"}, {"series": "A molecule breaks one of a surface atom's bonds (the etchant: HF; the surface: β-Si₃N₄(0001) with 6.0 NH₂ and 6.0 NH per nm²; the site: 1; the bond: to *NH (a back bond); the atom's end groups: H; the atom's bonds to the solid: 3)", "what_changes": "the proton's relay", "here": "none"}, {"series": "A molecule breaks one of a surface atom's bonds (the etchant: HF; the proton's relay: none; the surface: β-Si₃N₄(0001) with 6.0 NH₂ and 6.0 NH per nm²; the site: 1; the bond: to *NH (a back bond); the atom's bonds to the solid: 3)", "what_changes": "the atom's end groups", "here": "H"}, {"series": "A molecule breaks one of a surface atom's bonds (the etchant: HF; the proton's relay: none; the atom's end groups: H; the atom's bonds to the solid: 3; the kind of bond: one to the solid)", "what_changes": "the surface and its site, and where an atom has unlike bonds the one that breaks", "here": "β-Si₃N₄(0001) with 6.0 NH₂ and 6.0 NH per nm²; site 1; (*N)₂(*NH)SiH; bond to *NH (a back bond)"}], "method": {"slab": "The slab was cut from the bulk crystal, with five atomic planes. Its lowest layers are held at the bulk's places, and their cut bonds are capped with H. Its top was annealed with the learned potential PET-MAD-S 1.6, and r²SCAN+rVV10 then chose among several forms. For this record DFT relaxed all but the 60 held atoms of the slab's 157 (Si₄₅N₆₈H₄₄), in a periodic cell of 13.16 by 13.16 Å at 120° (1.50 nm²) that is 25 Å high. The cell's sides and the held atoms' places were set beforehand, with our DFT code, another plane-wave PAW code.", "dft": "Plane-wave PAW DFT in VASP 6.6.1, with a cutoff of 500 eV, the Γ point alone, Gaussian smearing of 0.01 eV and a dipole correction. Each gas is one molecule in a box, at the same cutoff. The PAW datasets are VASP's F_GW_new, H_GW, N_GW_new and Si, whose projectors are applied in real space on slabs. Structures were converged on r²SCAN+rVV10's own forces, to 0.03 eV/Å unless a doubt says otherwise, by our optimiser, in which a learned potential only chooses the next point. Each energy is then a single point from a fresh start, with its total moment held at a whole number. Where a closed shell on a slab had orbitals that polarise easily, or a narrow gap, a start with opposed moments was tried too, and a triplet if that won, if the gap was narrow or, in r²SCAN+rVV10, if one atom had filled and empty levels close together. A molecule with a small gap was tried at other total moments. Other methods began from r²SCAN+rVV10's moments, and on a slab kept an open shell's total. The lowest state is given, and that search can miss a lower one. The values in HSE06-D3(BJ), rev-vdW-DF2 and RPBE are such single points on r²SCAN+rVV10's structures, and not those methods' own minima or saddles. RPBE has no dispersion term, so can put a state that dispersion binds, as it does a large adsorbed molecule, far too high. Short launches in RPBE start each run, seed its spins, and print the charges of r²SCAN+rVV10's orbitals, which they then hold still. Their energies and forces, of which VASP can warn, aren't used. HSE06's exact exchange is on VASP's coarser grid (PRECFOCK = Fast), which by an estimate puts about 1% of such cases off by 0.02 to 0.05 eV, or over 10% of a small value.", "search": "Paths were searched with the potential PET-MAD (PET-MAD-S 1.6, learned from r²SCAN without spin), with D3(BJ) added. From 1 choice of reacting atoms it relaxed 152 poses with the bonds half made, tried to climb from 2 of them to saddles, and drove the bonds from 16 other starts, and found 10 paths, repeats included. 5 of the lowest paths were then tried in DFT. The record gives one that runs downhill from the gas if there is one, and otherwise the lowest, preferring those without side reactions. Each saddle has a negative curvature in DFT, and was followed down on both sides. A lower path, or another reaction altogether, may exist. Any barrier between the gas and the path's start wasn't searched for in DFT. Beside those counts, a second search from 22 new starts, with another learned potential, offered DFT two further paths. The lowest product was also sought by a second search, from new starts. Adsorbed forms were then sought again, by 114 relaxations on PET-MAD, this time also keeping those in which a proton passes to a base. Some began on the nearby NH₂ groups, which was only tried for hydrogen halides. DFT relaxed 1 of the new forms, which gave the adsorbed complex.", "clusters": "A value “on a cluster” is the slab's in HSE06-D3(BJ), plus the named method's less HSE06-D3(BJ)'s on H10FN3Si2, which is cut from each structure around the reacting atoms, with H on its 7 cut bonds. A gas is its own cluster. Those runs are PySCF's, all-electron and scalar-relativistic (X2C), with density fitting and no counterpoise correction. The functionals are in x2c-TZVPPall with added diffuse functions, and the VV10 and rVV10 terms are evaluated on densities that were converged without them. CCSD(T) is on restricted Hartree–Fock orbitals in x2c-TZVPPall, with a frozen core, and without the empty natural orbitals that MP2 and HSE06 hardly fill. MP2 adds those orbitals and the step to x2c-QZVPPall with diffuse functions, without extrapolating. Whatever the cluster leaves out, such as most of a molecule's binding by dispersion, stays the hybrid's. As a test of the cut, the change from r²SCAN+rVV10 to HSE06-D3(BJ) in the barrier differs by 0.04 eV between cluster and slab, or 3% of that value. In six steps of deposition, ωB97M-V's values on a cluster lay a mean 0.07 eV (6%) from its values on the whole slab in our DFT code, mostly binding more, and 0.19 eV (25%) for one adsorption.", "zero_point_terms": "They are harmonic, from the vibrations of 9 atoms at and around the reacting bonds, with all the others held. DFT's are from central differences of 0.03 Å, which soften the turning of an X–H, so that a free H₂'s or HF's reads up to about 200i cm⁻¹. "}, "known_errors": ["Where 17 saddles from the same search were set against experiments, mostly for small molecules on silicon and metals, r²SCAN+rVV10's energy from the gas was off by 0.38 eV on average (70% of their mean size), and too low in 16. Against seven measured activation energies of eliminations from silanes, halodisilanes and germanes in the gas, r²SCAN+rVV10 with zero-point terms was off by 0.18 eV on average (8%), and missed our mark on the changes between like reactions (0.28 eV off, or about 100% of their mean size). On those molecules ωB97M-V (7%) and CCSD(T) (5%) met our marks. The highest step of one atom's removal didn't predict the measured activation energies of eight whole etches of Si and SiO₂, and missed our mark. Three of those, all by halogens or their atoms, had a stage for which no path to a stable product was found, and the other five were off by 0.8 eV on average (about 80%). These checks, and any counts of repeated searches, are from calculations in our DFT code, another code. The quickest 26 of 28 steps that were searched afresh in both codes had the same sort of outcome, though in one a search found only a part of the path. Their r²SCAN+rVV10 barriers and other energies differed by a mean 0.018 eV (under 2%), and by at most 0.05 eV but for two reaction energies (0.13 and 0.28 eV), whose searches probably found different products. The other 2 weren't compared.", "In a random 44 steps with a whole barrier, a harder search from another seed moved that by a mean 0.04 eV (3%), and lowered no highest saddle by over 0.05 eV, but in two it found only a barrier 0.3 or 0.5 eV (5 or 48%) higher. Of eight with a partial or stray path, it lowered one by 1.05 eV (75% of those barriers' mean). Of 11 with no barrier, it gave a saddle in one. ", "Energies are electronic ones, extrapolated to no smearing, with no zero-point, thermal or entropy terms and no spin–orbit coupling. They hold for this slab and coverage, and the slab's size wasn't varied for this case.", "A lower adsorbed form may still lie nearby. "], "doubts": ["The crystal's own narrow channels run straight through the slab, to its held back.", "Some of these results are doubtful; see the notes after them."], "reacting_bonds": {"mechanism_searched": "The reacting Si atom gains F, and its N gains H. The learned potential found no product in which those two stay apart, so they may keep a dative bond (···).", "site_and_mechanism": "directly", "bonds_to_form": ["Si85–F158", "N99–H159"], "bonds_to_break": ["F158–H159"], "bonds_free_to_break_or_stay": ["Si85–N99"]}, "outcome": "One saddle was found on the path.", "values": [{"quantity": "barrier", "definition": "The energy of the saddle less that of the adsorbed complex. The path itself starts 0.65 eV above the latter, and no barrier between those two was calculated.", "eV": {"r²SCAN+rVV10": 1.19, "CCSD(T) on a cluster": 1.34, "HSE06-D3(BJ)": 1.22, "rev-vdW-DF2": 1.12, "RPBE": 1.17, "ωB97M-V on a cluster": 1.22}, "agreement": "The slab's 3 methods with dispersion span 0.10 eV, or 8% of r²SCAN+rVV10's value.", "zero_point_term_to_add_eV": {"r²SCAN+rVV10": 0.07}}, {"quantity": "saddle's energy from the gas", "definition": "The energy of the saddle less that of the reactants apart. It's negative where the saddle lies below the gas's level.", "eV": {"r²SCAN+rVV10": 0.36, "CCSD(T) on a cluster": 0.62, "HSE06-D3(BJ)": 0.49, "rev-vdW-DF2": 0.35, "RPBE": 0.75, "ωB97M-V on a cluster": 0.48}, "agreement": "The slab's 3 methods with dispersion agree on the sign, and span 0.14 eV, or 39% of r²SCAN+rVV10's value. RPBE, without dispersion, has the same sign as r²SCAN+rVV10.", "zero_point_term_to_add_eV": {"r²SCAN+rVV10": 0.11}}, {"quantity": "reverse barrier", "definition": "The energy of the saddle less that of the path's end.", "eV": {"r²SCAN+rVV10": 0.38, "CCSD(T) on a cluster": 0.47, "HSE06-D3(BJ)": 0.39, "rev-vdW-DF2": 0.31, "RPBE": 0.28, "ωB97M-V on a cluster": 0.4}, "agreement": "The slab's 3 methods with dispersion span 0.08 eV, or 21% of r²SCAN+rVV10's value.", "zero_point_term_to_add_eV": {"r²SCAN+rVV10": -0.05}}, {"quantity": "adsorption energy", "definition": "The energy of the adsorbed complex less that of the reactants apart. It's negative where the gas binds, before it reacts. Only places near the reacting sites were searched.", "eV": {"r²SCAN+rVV10": -0.83, "CCSD(T) on a cluster": -0.72, "HSE06-D3(BJ)": -0.73, "rev-vdW-DF2": -0.77, "RPBE": -0.42, "ωB97M-V on a cluster": -0.74}, "agreement": "The slab's 3 methods with dispersion agree on the sign, and span 0.10 eV, or 12% of r²SCAN+rVV10's value. RPBE, without dispersion, has the same sign as r²SCAN+rVV10.", "zero_point_term_to_add_eV": {"r²SCAN+rVV10": 0.05}}, {"quantity": "reaction energy", "definition": "The energy of the path's end less that of the reactants apart. It's negative where the step releases energy. The product is the minimum in which this path ends, and may not be the lowest.", "eV": {"r²SCAN+rVV10": -0.02, "CCSD(T) on a cluster": 0.15, "HSE06-D3(BJ)": 0.11, "rev-vdW-DF2": 0.04, "RPBE": 0.46, "ωB97M-V on a cluster": 0.07}, "agreement": "The slab's 3 methods with dispersion lie on both sides of zero, and span 0.13 eV.", "zero_point_term_to_add_eV": {"r²SCAN+rVV10": 0.16}}, {"quantity": "reaction energy to the lowest product found", "definition": "The same equation's energy, to the lowest product of a separate search over sites and conformers, which a learned potential proposed and DFT relaxed. No path to that product was calculated. This case's series take this value. Its route or site: directly. In it Si85 is bonded to H157, F158, N94, N79 and N99; N99 is bonded to H132, H159, Si72 and Si85; F158 is bonded to Si85; H159 is bonded to N99.", "eV": {"r²SCAN+rVV10": -0.09, "HSE06-D3(BJ)": 0.02, "rev-vdW-DF2": -0.04, "RPBE": 0.37}, "agreement": "The slab's 3 methods with dispersion lie on both sides of zero, and span 0.11 eV. RPBE, without dispersion, has the opposite sign to r²SCAN+rVV10."}], "rate_constants": {"about": "log₁₀ of rates in s⁻¹ over one saddle at one site, by harmonic transition-state theory. Each takes its method's energies, and r²SCAN+rVV10's quantum vibrations of the atoms that the zero-point terms cover, with those under 50 cm⁻¹ raised to that. The spread is that of the methods with dispersion. It isn't the whole error, since tunnelling, other paths, anharmonic motion and the other atoms' entropy are left out. None is given where a barrier is too low for the theory, or from a molecule that the method binds by under 3kT. They haven't been checked against measurements, and aren't rates of growth or etching.", "tables": [{"of": "From the gas over the saddle. It's for a free site and an ideal gas at 1 Torr, and holds while adsorbed molecules mostly desorb again. None is given where they would mostly fill the site.", "rates": [{"celsius": 250, "log10_per_second": {"r²SCAN+rVV10": -1.8, "CCSD(T) on a cluster": -4.4, "HSE06-D3(BJ)": -3.2, "rev-vdW-DF2": -1.8, "RPBE": -5.6, "ωB97M-V on a cluster": -3.0}, "spread_in_decades": 2.6}, {"celsius": 600, "log10_per_second": {"r²SCAN+rVV10": -0.1, "CCSD(T) on a cluster": -1.6, "HSE06-D3(BJ)": -0.9, "rev-vdW-DF2": -0.1, "RPBE": -2.4, "ωB97M-V on a cluster": -0.8}, "spread_in_decades": 1.5}]}, {"of": "From the adsorbed complex over the saddle. The molecule can desorb instead, so this doesn't rank gases by how readily they react.", "rates": [{"celsius": 25, "log10_per_second": {"r²SCAN+rVV10": -8.7, "CCSD(T) on a cluster": -11.3, "HSE06-D3(BJ)": -9.3, "rev-vdW-DF2": -7.6, "RPBE": -8.4, "ωB97M-V on a cluster": -9.3}, "spread_in_decades": 3.7}, {"celsius": 250, "log10_per_second": {"r²SCAN+rVV10": 0.5, "CCSD(T) on a cluster": -1.0, "HSE06-D3(BJ)": 0.2, "rev-vdW-DF2": 1.2, "RPBE": 0.7, "ωB97M-V on a cluster": 0.2}, "spread_in_decades": 2.2}, {"celsius": 600, "log10_per_second": {"r²SCAN+rVV10": 5.4, "CCSD(T) on a cluster": 4.5, "HSE06-D3(BJ)": 5.2, "rev-vdW-DF2": 5.8, "RPBE": 5.5, "ωB97M-V on a cluster": 5.2}, "spread_in_decades": 1.3}]}, {"of": "Backwards from the path's end over the saddle.", "rates": [{"celsius": 25, "log10_per_second": {"r²SCAN+rVV10": 6.9, "CCSD(T) on a cluster": 5.4, "HSE06-D3(BJ)": 6.8, "rev-vdW-DF2": 8.1, "RPBE": 8.6, "ωB97M-V on a cluster": 6.5}, "spread_in_decades": 2.7}, {"celsius": 250, "log10_per_second": {"r²SCAN+rVV10": 9.5, "CCSD(T) on a cluster": 8.6, "HSE06-D3(BJ)": 9.4, "rev-vdW-DF2": 10.1, "RPBE": 10.4, "ωB97M-V on a cluster": 9.2}, "spread_in_decades": 1.5}, {"celsius": 600, "log10_per_second": {"r²SCAN+rVV10": 10.8, "CCSD(T) on a cluster": 10.3, "HSE06-D3(BJ)": 10.8, "rev-vdW-DF2": 11.2, "RPBE": 11.4, "ωB97M-V on a cluster": 10.7}, "spread_in_decades": 0.9}]}]}, "states": {"about": "All of these are r²SCAN+rVV10's, unless a key names another method. An atom's number is its place in the cell, and a bonded neighbour is any atom within about 1.3 times the sum of the covalent radii, which at a saddle can be a mere contact. Energies count from the surface before the step, with any arriving gas far away. An imaginary wavenumber is from DFT's curvature along a direction that the optimiser's model gave, so its size is roughly a lower limit. Stiff vibrations are the harmonic ones above 1300 cm⁻¹, of the atoms around the reacting bonds alone. A slab's gap and edges are those of the whole thin slab at its k-points, surface states and underside included, so they aren't the material's own. Where a molecule has no bound empty level, its LUMO is a state of its box. The dipole is the whole cell's, and is positive where its positive end is on top. Bader's charges are from VASP's smooth valence density, in basins that critic2 found, and in tests lay up to 0.23 e from those of our DFT code (about 6% of Si's, and 10% of H's). ", "in_order": [{"state": "the surface before the step", "is": "a minimum", "lengths_Å": {"Si85–N99": 1.71}, "stiff_vibrations_per_cm": [2197, 3378], "bonded_neighbours_Å": {"Si85": "H157 1.48, N99 1.71, N79 1.73, N94 1.73", "N99": "H132 1.02, Si85 1.71, Si72 1.72"}, "bader_charges_e": {"Si85": 2.99, "N99": -2.02}, "gap_eV": {"r²SCAN+rVV10": 3.8, "HSE06-D3(BJ)": 4.23}, "band_edges_from_the_vacuum_eV": {"r²SCAN+rVV10": {"highest_filled": -4.33, "lowest_empty": -0.54}, "HSE06-D3(BJ)": {"highest_filled": -4.96, "lowest_empty": -0.73}}, "dipole_e_Å": 0.68, "angles_deg": {"Si85–N99–Si72": 127}}, {"state": "the arriving gas", "is": "a molecule of HF", "lengths_Å": {"F158–H159": 0.92}, "stiff_vibrations_per_cm": [4055], "bonded_neighbours_Å": {"F158": "H159 0.92", "H159": "F158 0.92"}, "bader_charges_e": {"F158": -0.77, "H159": 0.77}, "homo_lumo_gap_eV": {"r²SCAN+rVV10": 9.72, "HSE06-D3(BJ)": 10.73}}, {"state": "the adsorbed complex", "is": "a minimum off the path, the lowest that was found with the gas whole, which may lie at another site", "energy_eV": -0.83, "lengths_Å": {"F158–H159": 1.06, "H159–N149": 1.4, "F158–H130": 2.02}, "stiff_vibrations_per_cm": [1305, 1704, 2209, 3366], "bonded_neighbours_Å": {"H130": "N97 1.02", "N149": "H152 1.02, H155 1.02, Si92 1.79", "F158": "H159 1.06", "H159": "F158 1.06"}, "bader_charges_e": {"H130": 0.47, "N149": -1.57, "F158": -0.81, "H159": 0.67, "sum over the atoms from the gas": -0.14}, "gap_eV": {"r²SCAN+rVV10": 3.96, "HSE06-D3(BJ)": 4.46}, "dipole_e_Å": 0.43}, {"state": "the path's start", "is": "a minimum", "energy_eV": -0.19, "lengths_Å": {"Si85–F158": 3.21, "N99–H159": 1.51, "F158–H159": 1.02, "Si85–N99": 1.77}}, {"state": "the saddle", "is": "a saddle", "energy_eV": 0.36, "lengths_Å": {"Si85–F158": 2.31, "N99–H159": 1.04, "F158–H159": 1.69, "Si85–N99": 1.83}, "angles_deg": {"H159–F158–Si85": 66, "N99–Si85–F158": 69, "F158–H159–N99": 118, "Si85–N99–H159": 100}, "imaginary_wavenumber_per_cm": 202, "stiff_vibrations_per_cm": [1565, 2315, 3129, 3366], "bonded_neighbours_Å": {"Si85": "H157 1.46, N94 1.70, N79 1.77, N99 1.83", "N99": "H132 1.03, H159 1.04, Si72 1.80, Si85 1.83", "F158": "none", "H159": "N99 1.04"}, "bader_charges_e": {"Si85": 2.97, "N99": -1.81, "F158": -0.84, "H159": 0.56, "sum over the atoms from the gas": -0.29}, "gap_eV": {"r²SCAN+rVV10": 4.11, "HSE06-D3(BJ)": 4.65}, "dipole_e_Å": 0.15}, {"state": "the path's end", "is": "a minimum", "energy_eV": -0.02, "lengths_Å": {"Si85–F158": 1.72, "N99–H159": 1.03, "F158–H159": 2.28, "Si85–N99": 1.94}, "stiff_vibrations_per_cm": [1552, 2120, 3213, 3510], "bonded_neighbours_Å": {"Si85": "H157 1.49, F158 1.72, N94 1.74, N79 1.82, N99 1.94", "N99": "H132 1.01, H159 1.03, Si72 1.77, Si85 1.94", "F158": "Si85 1.72", "H159": "N99 1.03"}, "bader_charges_e": {"Si85": 3.05, "N99": -1.74, "F158": -0.88, "H159": 0.51, "sum over the atoms from the gas": -0.37}, "gap_eV": {"r²SCAN+rVV10": 3.88, "HSE06-D3(BJ)": 4.39}, "dipole_e_Å": 0.51}]}, "structures": {"about": "Positions in Å of the reacting groups and the atoms that hold them, with the vacuum along +z. The minima and saddles are r²SCAN+rVV10's. The slab is periodic in its plane, so two bonded atoms may be printed a cell apart.", "the path's start": "Si72 -1.16 2.40 11.58; N79 2.02 1.39 11.49; Si85 1.64 2.19 12.97; N94 2.16 3.81 13.14; N99 -0.13 2.17 13.00; H132 -0.27 1.17 13.20; H157 2.07 1.38 14.12; F158 -0.35 2.73 15.44; H159 -0.34 2.64 14.42", "the saddle": "Si72 -1.20 2.40 11.50; N79 2.00 1.40 11.54; Si85 1.69 2.17 13.10; N94 2.19 3.79 13.12; N99 -0.14 2.13 12.92; H132 -0.26 1.13 13.11; H157 2.32 1.26 14.05; F158 0.63 2.43 15.14; H159 -0.41 2.58 13.82", "the path's end": "Si72 -1.20 2.42 11.48; N79 1.93 1.38 11.58; Si85 1.73 2.08 13.25; N94 2.23 3.75 13.18; N99 -0.17 2.33 12.92; H132 -0.45 1.46 13.37; H157 2.84 1.26 13.80; F158 1.06 1.88 14.82; H159 -0.45 3.06 13.59"}, "notes_on_the_results": {"doubts": ["The path's start lies 0.65 eV above the adsorbed complex. No path up to it was converged, so a higher saddle may lie there."]}, "run_times": ["search for the lowest product with the learned potential PET-MAD and D3(BJ), 2 runs (159 atoms): 935 to 1,006 s each on 16 vCPUs (AMD EPYC, Intel Xeon).", "search for the step's paths with the learned potential PET-MAD and D3(BJ) (159 atoms): 3,456 s on 16 vCPUs (Intel Xeon).", "starts for a second search with the learned potential PET-MAD and D3(BJ) (159 atoms): 544 s on 8 vCPUs (AMD EPYC).", "searches for saddles and their ends with a learned potential, and not DFT (159 atoms): 81 s on one shared H100.", "single points on a second search's paths with the learned potential PET-MAD and D3(BJ) (159 atoms): 357 s on 4 vCPUs (AMD EPYC).", "first guesses at the step's saddles with the learned potential PET-MAD and D3(BJ) (159 atoms): 689 s on 16 vCPUs (AMD EPYC).", "relaxations with a learned potential, and not DFT (159 atoms): 25 s on one shared H100.", "checks of the proposed structures with the learned potential PET-MAD and D3(BJ) (159 atoms): 32 s on 8 vCPUs (AMD EPYC).", "search for adsorbed complexes with the learned potential PET-MAD and D3(BJ) (159 atoms): 678 s on 16 vCPUs (Intel Xeon).", "single points of a molecule or a capped cluster in HSE06-D3(BJ), ωB97M-V, r²SCAN+rVV10, in a triple-zeta basis, in PySCF, 5 runs (2 to 16 atoms): 10 to 372 s each on 8 vCPUs (AMD EPYC, Intel Xeon).", "CCSD(T) of a molecule or a capped cluster in a triple-zeta basis, with MP2 in a quadruple-zeta one, in PySCF, 5 runs (2 to 16 atoms): 10 to 262 s each on 8 vCPUs (AMD EPYC, Intel Xeon)."]}